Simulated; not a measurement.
{"formula": "BaGa2As2", "space_group": "P2_1/c", "property": "spin–orbit splittings at the band edges", "method": {"name": "r²SCAN with spin–orbit coupling", "program": "dft", "known_error": "In our tests on 11 semiconductors with no atom heavier than tellurium, r²SCAN's split-off energies were typically 5% under the measured ones (in Carrier and Wei, arXiv:cond-mat/0403409), while its gaps are usually too narrow, and its spin splittings have had only one test against measurement (Sakano et al., arXiv:1205.3005)."}, "notes": ["The bands, and so the gap, were made self-consistent with spin–orbit coupling, with no atom moved.", "The crystal has an inversion, which with time reversal keeps every level twofold, so no band's spins are split.", "Coordinates of k are in the reciprocal axes of the conventional cell.", "The remaining notes are on the crystal's structure and ground state.", "The gap in r²SCAN+rVV10 is typically 20 to 30% too narrow, by our tests."], "caution": "The crystal's structure or ground state is in some doubt; see the notes after the results.", "structure": {"cell": {"a": 7.475, "b": 9.888, "c": 7.627, "beta": 115.39}, "sites": [["Ba", "4e", 0.0867, 0.1009, 0.2808], ["Ga", "4e", 0.4378, 0.0137, 0.7593], ["Ga", "4e", 0.4446, 0.7101, 0.8691], ["As", "4e", 0.2351, 0.6805, 0.0488], ["As", "4e", 0.2881, 0.1106, 0.9695]], "relaxed_in": "r²SCAN+rVV10", "starting_structure": "a measured one from the Crystallography Open Database"}, "values": {"r²SCAN_gap_without_the_coupling_eV": 1.5, "r²SCAN_gap_with_the_coupling_eV": 1.49, "valence_top_at": "near k = (0.15, 0.29, −0.21)", "conduction_bottom_at": "near k = (0.31, 0, −0.03)", "valence_spin_splitting_meV": 0, "valence_spin_splitting_coefficient_α_eV_Å": 0, "conduction_spin_splitting_meV": 0, "conduction_spin_splitting_coefficient_α_eV_Å": 0}, "ground_state": {"method": "r²SCAN+rVV10", "program": "dft", "energy_above_hull_meV_per_atom": 0, "magnetic_order": "none"}, "notes_on_the_results": {"notes": ["Without the coupling, neither edge is a threefold level that lies clear of the other bands, so no split-off energy is given.", "The remaining notes are on the crystal's structure and ground state.", "Learned potentials relaxed some other structures of this formula and put them higher, and DFT didn't calculate them, so one may still be lower."]}, "run_times": {"this_property": ["r²SCAN single point, 2 runs (20 atoms): 14 s (3×3×3 k-mesh) and 37 s (90 k-points) on 4 vCPUs.", "r²SCAN single point with band energies, 3 runs (20 atoms, 3×3×3 k-mesh): from 20 s (bands at 26 k-points) to 63 s (bands at 44 k-points) on 4 vCPUs, summing to 2.0 min.", "r²SCAN single point with band energies, 2 runs (20 atoms, 3×3×3 k-mesh): 9 s (bands at 17 k-points) and 13 s (bands at 44 k-points) on 16 vCPUs (AMD EPYC).", "r²SCAN+SOC single point with band energies (20 atoms, 3×3×3 k-mesh, with a search for the band edges over many further k-points): 29 s on 16 vCPUs (AMD EPYC).", "Together these used 25 vCPU-minutes."]}}